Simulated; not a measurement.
{"formula": "PbSe", "space_group": "Fm-3m", "property": "point defect", "of": {"defect": "Tl on Pb's site"}, "method": {"name": "r²SCAN+rVV10 supercell at one k-point, searched from several starting structures in PBEsol, corrected for its size, and set against HSE06's band edges, with the energies of the states that are stable or nearly so from a larger supercell of 128 atoms", "program": "VASP 6.6.1, with our DFT code for the band edges and the permittivity, and pydefect 0.10.1 for the correction", "known_error": "Twenty-four acceptors' levels were 0.26 eV from measured ones on average, and mostly too deep; formation energies were 0.5 eV off for Schottky and Frenkel pairs, nearly all in halides, and a like calculation of neutral oxygen vacancies was 0.8 eV off; those tests had no larger supercell, with which 21 acceptors' error fell from 0.22 to 0.16 eV."}, "notes": ["Spin–orbit coupling is left out, and could move a level in the 6p shell of Tl by half an eV or more, though hardly one in its 6s shell.", "Only the nearest neighbours are listed, so longer bonds may be left out.", "The remaining notes are on the crystal's structure and ground state.", "Without spin–orbit coupling, the gap in r²SCAN+rVV10 of a compound of Pb, Bi or Po can be far wider than the real one, as it is in PbTe and Bi₂Te₃.", "With spin–orbit coupling a gap in r²SCAN+rVV10 is usually too narrow, so it needn't be nearer the real one than the gap without."], "caution": "Some of these results are doubtful; see the notes after them.", "values": {"host_band_gap_eV": 0.72, "stable_charges": [0, -1], "transition_levels": [{"charges": "0/-1", "above_valence_band_eV": 0.0, "below_conduction_band_eV": 0.72, "kind": "shallow acceptor"}], "formation_energy_with_fermi_level_at_valence_band_top_eV": {"0": 0.18, "-1": 0.18}, "formation_energy_with_fermi_level_in_mid_gap_eV": -0.18, "growth_for_these_energies": {"favours_the_defect": "most", "chemical_potentials_from_elements_at_0_K_eV": {"Tl": -0.74, "Pb": -1.34}, "in_equilibrium_with": ["solid TlSe from the Materials Project"]}}, "structure": {"cell": {"a": 6.14}, "sites": [["Pb", "4a", 0, 0, 0], ["Se", "4b", 0.5, 0.5, 0.5]], "relaxed_in": "r²SCAN+rVV10", "starting_structure": "a measured one from the Crystallography Open Database"}, "ground_state": {"method": "r²SCAN+rVV10", "program": "our DFT code", "energy_above_hull_meV_per_atom": 0, "magnetic_order": "none"}, "notes_on_the_results": {"notes": ["Charges from +1 to −1 were calculated, in a supercell of 54 atoms whose images lie 13.0 Å apart. There, at one mean-value k-point, away from Γ, VASP relaxed six defect structures with PBEsol, and then, with r²SCAN+rVV10, the best at each charge that the defect held. A relaxation stops, often at its first step in the second functional, once it is predicted to gain under 4 meV more in the first or 8 meV in the second, and that gain is counted. One that runs out of steps may have up to 50 meV left. The size correction (after Kumagai and Oba) uses a static permittivity of over 200.", "Aligned by the mean electrostatic potential, HSE06's valence-band top lies 0.11 eV below r²SCAN+rVV10's, and its conduction-band bottom 0.04 eV above r²SCAN+rVV10's, whose gap is 0.57 eV with the supercell's settings. Spin–orbit coupling is left out, and may narrow that gap by up to about 1 eV. Unless it is said below, a deep level stays put while those edges move, so its depth changes by that edge's shift.", "With r²SCAN+rVV10, VASP also relaxed the states that are stable or nearly so in a larger supercell, of 128 atoms whose images lie 17.4 Å apart, and corrected them likewise. That changed their energies by +0.20 eV at +1 and −0.02 eV at −1. The results include those changes, while the structures and any other state's energy are the first cell's. Counting from the valence-band top, the first cell alone gave (0/−1) shallow, under 0.01 eV from the valence-band top by a hydrogen-like model.", "The level (0/−1) is shallow: no deeper state of its hole was found by a search that began in PBEsol, and a hydrogen-like model with a calculated band mass of 0.15 free-electron masses binds it by under 0.01 eV.", "At a charge of −1, it has 6 Se at 3.18 Å, where Pb had 6 Se at 3.07 Å.", "With the Fermi level at the valence-band top, the formation energy is 0.69 eV at a charge of +1. By these runs that charge is never stable, and in a larger cell the defect may not keep it.", "With the Fermi level less than 0.54 eV below the conduction-band bottom its energy is below zero, so it would form until it had pushed the Fermi level back.", "The remaining notes are on the crystal's structure and ground state.", "An estimate puts this formula's other structure higher. It rests on a stored DFT result in our DFT code's r²SCAN+rVV10."]}, "run_times": {"this_property": ["Our DFT code, r²SCAN single point, 2 runs (2 atoms): 3 s (6×6×6 k-mesh) and 5 s (9×9×9 k-mesh) on 4 vCPUs.", "Our DFT code, r²SCAN single point with band energies, 3 runs (2 atoms, 7×7×7 k-mesh): from 3 s (bands at 3 k-points) to 5 s (bands at 4 k-points) on 4 vCPUs, summing to 13 s.", "Our DFT code, HSE06 single point (2 atoms, 6×6×6 k-mesh): 5 s on 16 vCPUs (AMD EPYC).", "Our DFT code, r²SCAN DFPT Γ-point phonons, permittivity and Born charges with their ground state (2 atoms, 9×9×9 k-mesh, 9×9×9 k-mesh for the density and further k-points of its own for the field's response): 30 s on 4 vCPUs (Intel Xeon).", "Our DFT code, r²SCAN DFPT Γ-point phonons with their ground state (2 atoms, 14×14×14 k-mesh): 6 s on 16 vCPUs (AMD EPYC).", "pydefect, finite-size charge corrections, 12 runs: 2 to 3 s each on 4 vCPUs, summing to 26 s.", "Its runs, timed or not, include those on the perfect crystal, and any on an element, but not those behind its hull of competing phases."]}}